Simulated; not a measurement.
{"formula": "Ti2CrPt", "space_group": "P4/mmm", "property": "surface energy and work function", "of": {"face": "(0 0 1)", "terminations": ["Ti, with Cr at 1.44 Å beneath it as cut", "Pt, with Ti at 1.62 Å beneath it as cut"]}, "method": {"name": "r²SCAN on a slab", "program": "dft", "known_error": "In our r²SCAN tests on four faces of Fe and Ni, work functions were 0.25 to 1.0 eV too low, and Fe's mean surface energy matched measurement; other magnets' are untested."}, "notes": ["The slab was started in the crystal's magnetic order, and no other was tried at the face.", "The surface stress is rough: in our test on one face of a metal, it went from 0.8 to 1.9 N/m with the mesh and the thickness.", "The moments are sizes, for each element's outermost atoms, however deep those lie. Each is within a sphere whose radius is about 0.4 of its atom's shortest bond, so a change in that bond at the face changes the value by that alone.", "The cut breaks 41.6 Ti–Pt (2.73 Å), 10.4 Cr–Pt (3.06 Å) and 10.4 Ti–Ti (3.23 Å) bonds per nm², for the two new faces together.", "The slab's two sides differ, so its energy and stress are their means, and any pair of numbers is in the order of the terminations.", "The slab is bare and stoichiometric. A learned potential (PET-OMat) chose its cut and starting positions, from which r²SCAN relaxed it, with its middle held. A reconstruction may have been missed, and no other thickness was tried.", "The values leave out spin–orbit coupling.", "The remaining notes are on the crystal's structure and ground state.", "r²SCAN puts the magnetic metals Cr, Fe and Co too low in energy beside many of their compounds, so one that has been made can seem unstable, most of all where that element is among its competing phases.", "r²SCAN can give a metal moments that are too large, or that the real one lacks, and can choose the wrong order."], "caution": "Some of these results are doubtful; see the notes after them.", "values": {"mean_surface_energy_J_per_m2": 2.25, "work_function_eV": [3.52, 4.62], "mean_tensile_surface_stress_averaged_over_directions_N_per_m": 1.9, "outer_atoms_move_out_from_slab_middle_A": [{"Ti": -0.01}, {"Pt": -0.2}], "moment_within_spheres_of_topmost_atoms_μB": [{"Ti": 0.67, "Cr": 1.51}, {"Ti": 0.31, "Cr": 1.39}], "their_moment_within_spheres_in_the_crystal_μB": [{"Ti": 0.35, "Cr": 1.22}, {"Ti": 0.35, "Cr": 1.22}]}, "structure": {"cell": {"a": 3.102, "c": 6.115}, "sites": [["Ti", "2g", 0, 0, 0.2355], ["Cr", "1c", 0.5, 0.5, 0], ["Pt", "1d", 0.5, 0.5, 0.5]], "relaxed_in": "r²SCAN", "starting_structure": "a calculated one from the Alexandria database", "slab": {"atoms": 12, "thickness_A": 18.3, "surface_cell": {"a": 3.1, "b": 3.1, "gamma": 90.0}}}, "ground_state": {"method": "r²SCAN", "program": "dft", "energy_above_hull_meV_per_atom": 71, "magnetic_order": "ferromagnetic"}, "notes_on_the_results": {"notes": ["The final run, on a finer mesh than the relaxation's, leaves forces of up to 0.12 eV/Å, so the moves are rough.", "Another cut of this face gives 2.22 J/m²."]}, "run_times": {"this_property": ["The learned potential PET-OMat, first guess at the structure, which DFT may not use (4 atoms): 8 s on 4 vCPUs (Intel Xeon).", "The learned potential PET-OMat, screening and relaxations of candidate slabs, 3 runs (at most 96 atoms): from 24 s (1 face) to 1.7 min (14 faces) on 16 vCPUs, summing to 2.6 min.", "r²SCAN relaxation in a fixed cell, 6 runs (spin-polarised, cell with vacuum): from 17 s (12 atoms, 144 k-points, 5 steps) to 1.7 min (32 atoms, 36 k-points, 6 steps) on 16 vCPUs (AMD EPYC), summing to 6.1 min.", "r²SCAN single point, 9 runs (spin-polarised): from 19 s (8 atoms, 1,890 k-points) to 97 s (32 atoms, 72 k-points, cell with vacuum) on 16 vCPUs, summing to 7.7 min.", "r²SCAN single point, 3 runs (4 atoms, spin-polarised): from 26 s (3,402 k-points) to 50 s (3,456 k-points) on 4 vCPUs, summing to 2.1 min.", "Together these used 4.5 vCPU-hours.", "These runs were for 6 cuts of its faces together."]}}